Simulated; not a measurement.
{"formula": "PdAgZn4", "space_group": "Cmmm", "property": "plasma frequency and Fermi velocity", "method": {"name": "r²SCAN", "program": "Our DFT code and BoltzTraP2 26.3.1", "known_error": "In our tests on 28 metals, its plasma frequencies missed the measured ones by 13% in the median and were mostly too high, most of all in the magnets Fe and FeSn, at 1.7 and 2.6 times the measured."}, "notes": ["BoltzTraP2 interpolated the bands from 400 irreducible k-points. The sums over the Fermi surface are at 300 K, without spin–orbit coupling. The plasma frequency is Drude's, unscreened. All electrons are taken to have one mean free path λ, which isn't calculated. Correlations that make electrons heavier are left out."], "values": {"plasma_frequency_eV": 8.18, "rms_fermi_velocity_1e5_m_per_s": 12.7, "resistivity_times_mean_free_path_1e-16_ohm_m2": 9.41, "lowest_plasma_frequency_eV": 7.03, "highest_plasma_frequency_eV": 8.7, "resistivity_times_mean_free_path_along_best_axis_1e-16_ohm_m2": 8.33, "resistivity_times_mean_free_path_along_worst_axis_1e-16_ohm_m2": 12.6}, "structure": {"cell": {"a": 4.403, "b": 8.952, "c": 4.391}, "sites": [["Pd", "2a", 0, 0, 0], ["Ag", "2c", 0.5, 0, 0.5], ["Zn", "4i", 0, 0.3282, 0], ["Zn", "4j", 0, 0.1674, 0.5]], "relaxed_in": "r²SCAN", "starting_structure": "a calculated one from the Alexandria database"}, "ground_state": {"method": "r²SCAN", "program": "our DFT code", "energy_above_hull_meV_per_atom": 49, "magnetic_order": "none"}, "repeats": [{"of": "a sum over the Fermi surface", "report": ["Fermi surface at 300 K, on the structure that our DFT code relaxed, by BoltzTraP2 on VASP's bands in r²SCAN without spin–orbit coupling.", "The plasma frequency is 8.69 eV along c, 8.69 along a and 7.02 along b, with a root mean square of 8.17. The root-mean-square velocity is 12.7 × 10⁵ m/s. On its own k-mesh and at 300 K, this sum has 0.23 states per eV and atom at the Fermi level.", "With one mean free path for all electrons, the resistivity times that path is 8.33 × 10⁻¹⁶ Ω m² along c, 8.39 along a and 12.6 along b, with a harmonic mean of 9.41.", "Each run chooses its own uniform k-mesh, which here has 2,430 points, so part of any difference from another run may be the mesh's."], "run_times": {"this_calculation": ["BoltzTraP2, band interpolation and Boltzmann transport, 2 runs (6 atoms, 4 bands): 9 s (156 irreducible k-points) and 9 s (400 irreducible k-points) on 4 vCPUs (Intel Xeon)."]}}], "notes_on_the_results": {"notes": ["The plasma frequency is 8.70 eV along c, 8.69 along a and 7.03 along b, with a root mean square of 8.18. On their own k-mesh, these sums have 0.23 states per eV and atom at the Fermi level.", "The resistivity times λ is 8.33 × 10⁻¹⁶ Ω m² along c, 8.38 along a and 12.6 along b, with a harmonic mean of 9.41."]}, "run_times": {"this_property": ["Our DFT code, r²SCAN single point with band energies, 2 runs (6 atoms, 640 k-points): 16 s (bands at 156 k-points) and 20 s (bands at 320 k-points) on 4 vCPUs (AMD EPYC).", "Our DFT code, r²SCAN single point with band energies (6 atoms, 640 k-points, bands at 400 k-points): 9 s on 16 vCPUs (AMD EPYC).", "BoltzTraP2, band interpolation and Boltzmann transport, 2 runs (6 atoms, 4 bands): 8 s (156 irreducible k-points) and 12 s (400 irreducible k-points) on 4 vCPUs (Intel Xeon).", "Together these used 6.1 vCPU-minutes."]}}